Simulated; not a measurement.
{"material": "Ca₀.₅Pb₀.₅SnO₃/AgNbO₃ on SrTiO₃(001)", "family": "junctions of perovskite oxides", "design": {"substrate": "SrTiO3", "face": "001", "first": "Ca0.5Pb0.5SnO3", "second": "AgNbO3"}, "junction": "Ca₀.₅Pb₀.₅SnO₃/AgNbO₃ on SrTiO₃(001)", "structure": "perovskite", "substrate": "SrTiO₃", "face": "(001)", "method": {"program": "dft", "version": "0.2.0 for most permittivities and relaxations of superlattices", "settings": "PAW at 520 eV. Each layer is relaxed in r²SCAN as a strained bulk crystal. Its band edges are those of a dielectric-dependent hybrid, which is PBE0 with its share of exact exchange set once to the inverse of the layer's electronic permittivity in r²SCAN. r²SCAN adds the shifts from a finer k-mesh and from spin–orbit coupling. The potentials at the atoms of an r²SCAN superlattice line up the two layers, whose middles are held while the interfaces relax, and the barriers are the mean of its two interfaces'."}, "check_against_measurements": {"summary": "The barrier for holes was compared with five measured junctions (Schafranek et al., 2011; Treske et al., 2015; Baniecki et al., 2017; Kim et al., 2019; Hoffmann et al., 2026), which are too few for a verdict. Two of the five are photoemission values that their authors think 0.3 and 0.4 eV too small, and two more junctions were left out since laboratories disagree. Its mean error was 0.58 eV in a value, more than the measured values' mean size of 0.34 eV, and 0.43 eV in a change between two junctions, which beats predicting no change (0.73 eV) only through one of the five. Two barriers calculated as 1.1 eV were measured as 0.16 and 0.30 eV, and one calculated as −0.54 eV as 0.15 eV. HSE06, which hadn't been chosen beforehand, did better on the same five, with 0.37 eV in a value and 0.16 eV in a change. The barrier for electrons did worse than predicting no change, with a mean error of 1.2 eV on six junctions, whose values were derived from valence offsets and gaps, or from tunnelling fits that their authors call underestimates (Kim et al., 2017 and 2019; Cho et al., 2021). Alloys and the gaps are unchecked.", "properties": {"barrier for holes": {"bar": "missed, with too few cases, an error in a change of 0.43 eV, against a bar of 0.35 and 0.73 for predicting no change, and an error in a value of 0.58 eV, against a bar of 0.17", "least_change_taken_as_resolved": "0.75 eV"}}, "failed": {"barrier for electrons": "an error in a change of 0.83 eV, against a bar of 0.13 and 0.27 for predicting no change"}}, "warnings": "An alloy is one small ordered cell, the interfaces are undoped, and the atoms don't vibrate. Whether a layer could be grown, or would relax its strain, separate or take another structure, is untested. Each bulk layer keeps a centre of inversion, so a ferroelectric is calculated unpolarised. The superlattice's free planes can polarise. In five junctions with a titanate, barring their moves in the plane changed the r²SCAN line-up by up to 0.05 eV. Relaxed in the DFT code's r²SCAN, eleven alloys' lattice constants lay from 0.1% below to 0.8% above the interpolated ones, so an alloy's strains can be out by that much. Two B cations in equal amounts are in rock-salt order, whose gap may be far from a random alloy's. The layers share an AO plane at one interface and a BO₂ plane at the other, and the barriers are the mean of the two. Those planes leave no charge even where the cations' valences differ, so any electron gas is left out.", "definitions": "The barrier for electrons is the second layer's conduction edge less the first's, and that for holes is the first's valence edge less the second's. Of the four methods, the last is the result, and the only one that the check against measurements speaks of. The substrate only sets the lattice in the plane. Strain is positive under tension, against a lattice that in an alloy is interpolated linearly between calculated ones.", "barriers_from_the_first_layer_into_the_second_eV": {"r²SCAN": {"electrons": -1.293, "holes": 0.311}, "HSE06": {"electrons": -1.261, "holes": 0.624}, "dielectric-dependent hybrid": {"electrons": -1.412, "holes": 0.12}, "that hybrid with spin–orbit coupling": {"electrons": -1.401, "holes": 0.066}}, "calculated_alignment": "between straddling and staggered, as one barrier is under 0.1 eV", "layers": [{"material": "Ca₀.₅Pb₀.₅SnO₃", "is_an_ordered_model_of_an_alloy": true, "strains_along_the_cell_vectors_in_the_plane_percent": [-2.68, -2.68], "principal_strains_in_the_plane_percent": [-2.68, -2.68], "strain_along_the_growth_percent": 2.73, "mean_bonds_A": {"Sn–O": 2.05}, "mean_B_O_B_angles_degrees": {"in the plane": 150.2, "across the plane": 156.4}, "electronic_permittivity_r2scan": 4.67, "share_of_exact_exchange": 0.214, "orbitals_of_the_edges_r2scan": {"valence": {"O 2s": 0.007, "O 2p": 0.673, "Sn 5p": 0.01, "Pb 6s": 0.303, "Pb 6p": 0.006}, "conduction": {"O 2s": 0.153, "O 2p": 0.256, "Sn 5s": 0.509, "Ca 4s": 0.026, "Pb 6s": 0.05}}, "gap_eV": {"r²SCAN": 2.443, "HSE06": 3.106, "dielectric-dependent hybrid": 3.533, "that hybrid with spin–orbit coupling": 3.514}, "structure_before_relaxing_A": {"symbols": ["O", "O", "O", "O", "O", "O", "O", "O", "O", "O", "O", "O", "Sn", "Sn", "Sn", "Sn", "Ca", "Pb", "Ca", "Pb"], "cell": [[5.524, 0.0, 0.0], [0.0, 5.524, 0.0], [0.0, 0.0, 8.158804]], "positions": [[1.2429, 1.5191, -0.203972], [4.0049, 1.2429, 0.203972], [1.5191, 4.2811, -0.203972], [4.2811, 4.0049, 0.203972], [0.276197, 0.0, 2.039701], [2.485803, 2.762, 2.039701], [1.2429, 1.5191, 4.283374], [4.0049, 1.2429, 3.87543], [1.5191, 4.2811, 4.283374], [4.2811, 4.0049, 3.87543], [-0.276197, 0.0, 6.119103], [3.038197, 2.762, 6.119103], [0.0, 0.0, 0.0], [2.762, 2.762, 0.0], [0.0, 0.0, 4.079402], [2.762, 2.762, 4.079402], [2.762, 0.0, 2.039701], [0.0, 2.762, 2.039701], [2.762, 0.0, 6.119103], [0.0, 2.762, 6.119103]]}, "structure_after_relaxing_A": {"symbols": ["O", "O", "O", "O", "O", "O", "O", "O", "O", "O", "O", "O", "Sn", "Sn", "Sn", "Sn", "Ca", "Pb", "Ca", "Pb"], "cell": [[5.524, 0.0, 0.0], [0.0, 5.524, 0.0], [0.0, 0.0, 8.246404]], "positions": [[1.119544, 1.637755, 7.959449], [3.819202, 1.064429, 0.355692], [1.704798, 4.459571, 7.890712], [4.404456, 3.886245, 0.286954], [0.461019, -0.030329, 2.061601], [2.415199, 2.960465, 2.061601], [1.119544, 1.637755, 4.410156], [3.819202, 1.064429, 3.76751], [1.704798, 4.459571, 4.478894], [4.404456, 3.886245, 3.836248], [5.062981, 0.030329, 6.184803], [3.108801, 2.563535, 6.184803], [-0.0, -0.0, 0.0], [2.762, 2.762, 0.0], [-0.0, -0.0, 4.123202], [2.762, 2.762, 4.123202], [2.797158, -0.202696, 2.061601], [-0.016722, 2.631169, 2.061601], [2.726842, 0.202696, 6.184803], [0.016722, 2.892831, 6.184803]]}}, {"material": "AgNbO₃", "is_an_ordered_model_of_an_alloy": false, "strains_along_the_cell_vectors_in_the_plane_percent": [-0.56, -0.56], "principal_strains_in_the_plane_percent": [-0.56, -0.56], "strain_along_the_growth_percent": 0.52, "mean_bonds_A": {"Nb–O": 1.991}, "mean_B_O_B_angles_degrees": {"in the plane": 158.2, "across the plane": 163.7}, "electronic_permittivity_r2scan": 7.23, "share_of_exact_exchange": 0.138, "orbitals_of_the_edges_r2scan": {"valence": {"O 2p": 0.424, "Ag 4d": 0.575}, "conduction": {"Nb 4d": 0.999}}, "gap_eV": {"r²SCAN": 1.462, "HSE06": 2.469, "dielectric-dependent hybrid": 2.24, "that hybrid with spin–orbit coupling": 2.178}, "structure_before_relaxing_A": {"symbols": ["O", "O", "O", "O", "O", "O", "O", "O", "O", "O", "O", "O", "Nb", "Nb", "Nb", "Nb", "Ag", "Ag", "Ag", "Ag"], "cell": [[5.524, 0.0, 0.0], [0.0, 5.524, 0.0], [0.0, 0.0, 7.882423]], "positions": [[1.2429, 1.5191, -0.197059], [4.0049, 1.2429, 0.197059], [1.5191, 4.2811, -0.197059], [4.2811, 4.0049, 0.197059], [0.276202, 0.0, 1.970606], [2.485798, 2.762, 1.970606], [1.2429, 1.5191, 4.138271], [4.0049, 1.2429, 3.744152], [1.5191, 4.2811, 4.138271], [4.2811, 4.0049, 3.744152], [-0.276202, 0.0, 5.911817], [3.038202, 2.762, 5.911817], [0.0, 0.0, 0.0], [2.762, 2.762, 0.0], [0.0, 0.0, 3.941211], [2.762, 2.762, 3.941211], [2.762, 0.0, 1.970606], [0.0, 2.762, 1.970606], [2.762, 0.0, 5.911817], [0.0, 2.762, 5.911817]]}, "structure_after_relaxing_A": {"symbols": ["O", "O", "O", "O", "O", "O", "O", "O", "O", "O", "O", "O", "Nb", "Nb", "Nb", "Nb", "Ag", "Ag", "Ag", "Ag"], "cell": [[5.524, 0.0, 0.0], [0.0, 5.524, 0.0], [0.0, 0.0, 7.897162]], "positions": [[1.153519, 1.605676, 7.697595], [3.915519, 1.156324, 0.199567], [1.608481, 4.367676, 7.697595], [4.370481, 3.918324, 0.199567], [0.277247, 0.056653, 1.974291], [2.484753, 2.818653, 1.974291], [1.153519, 1.605676, 4.148148], [3.915519, 1.156324, 3.749014], [1.608481, 4.367676, 4.148148], [4.370481, 3.918324, 3.749014], [5.246753, -0.056653, 5.922872], [3.039247, 2.705347, 5.922872], [0.0, 0.0, -0.0], [2.762, 2.762, -0.0], [0.0, 0.0, 3.948581], [2.762, 2.762, 3.948581], [2.760352, -0.04939, 1.974291], [0.001648, 2.71261, 1.974291], [2.763648, 0.04939, 5.922872], [-0.001648, 2.81139, 5.922872]]}}], "superlattice": {"thicknesses_A": {"AgNbO₃": 21.7, "Ca₀.₅Pb₀.₅SnO₃": 26.8}, "atoms_held": [1, 3, 6, 8, 11, 14, 17, 20, 23, 26, 29, 31, 34, 36, 39, 42, 45, 48, 51, 53, 56, 59, 63, 66, 70, 73, 76, 79, 82, 85, 89, 92, 95, 98, 102, 105, 108, 111, 115, 118], "structure_before_relaxing_A": {"symbols": ["O", "O", "O", "O", "O", "O", "O", "O", "O", "O", "O", "O", "O", "O", "O", "O", "O", "O", "O", "O", "O", "O", "O", "O", "O", "O", "O", "O", "O", "O", "O", "O", "O", "Nb", "Nb", "Nb", "Nb", "Nb", "Nb", "Nb", "Nb", "Nb", "Nb", "Nb", "Ag", "Ag", "Ag", "Ag", "Ag", "Ag", "Ag", "Ag", "Ag", "Ag", "Ag", "O", "O", "O", "O", "O", "O", "O", "O", "O", "O", "O", "O", "O", "O", "O", "O", "O", "O", "O", "O", "O", "O", "O", "O", "O", "O", "O", "O", "O", "O", "O", "O", "O", "O", "O", "O", "O", "O", "O", "Sn", "Sn", "Sn", "Sn", "Sn", "Sn", "Sn", "Sn", "Sn", "Sn", "Sn", "Sn", "Sn", "Ca", "Ca", "Ca", "Pb", "Pb", "Pb", "Ca", "Ca", "Ca", "Ca", "Pb", "Pb", "Pb"], "cell": [[5.524, 0.0, 0.0], [0.0, 5.524, 0.0], [0.0, 0.0, 48.518008]], "positions": [[1.153519, 1.605676, 48.318441], [1.153519, 1.605676, 7.697595], [1.153519, 1.605676, 15.594757], [3.915519, 1.156324, 8.096729], [3.915519, 1.156324, 15.993891], [1.608481, 4.367676, 48.318441], [1.608481, 4.367676, 7.697595], [1.608481, 4.367676, 15.594757], [4.370481, 3.918324, 8.096729], [4.370481, 3.918324, 15.993891], [0.277247, 0.056653, 1.974291], [0.277247, 0.056653, 9.871453], [0.277247, 0.056653, 17.768615], [2.484753, 2.818653, 1.974291], [2.484753, 2.818653, 9.871453], [2.484753, 2.818653, 17.768615], [1.153519, 1.605676, 4.148148], [1.153519, 1.605676, 12.04531], [1.153519, 1.605676, 19.942472], [3.915519, 1.156324, 3.749014], [3.915519, 1.156324, 11.646176], [3.915519, 1.156324, 19.543338], [1.608481, 4.367676, 4.148148], [1.608481, 4.367676, 12.04531], [1.608481, 4.367676, 19.942472], [4.370481, 3.918324, 3.749014], [4.370481, 3.918324, 11.646176], [4.370481, 3.918324, 19.543338], [5.246753, 5.467347, 5.922872], [5.246753, 5.467347, 13.820034], [3.039247, 2.705347, 5.922872], [3.039247, 2.705347, 13.820034], [3.039247, 2.705347, 21.717196], [0.0, 0.0, -0.0], [0.0, 0.0, 7.897162], [0.0, 0.0, 15.794324], [2.762, 2.762, 7.897162], [2.762, 2.762, 15.794324], [0.0, 0.0, 3.948581], [0.0, 0.0, 11.845743], [0.0, 0.0, 19.742905], [2.762, 2.762, 3.948581], [2.762, 2.762, 11.845743], [2.762, 2.762, 19.742905], [2.760352, 5.47461, 1.974291], [2.760352, 5.47461, 9.871453], [2.760352, 5.47461, 17.768615], [0.001648, 2.71261, 1.974291], [0.001648, 2.71261, 9.871453], [0.001648, 2.71261, 17.768615], [2.763648, 0.04939, 5.922872], [2.763648, 0.04939, 13.820034], [5.522352, 2.81139, 5.922872], [5.522352, 2.81139, 13.820034], [5.522352, 2.81139, 21.717196], [1.119544, 1.637755, 23.491842], [1.119544, 1.637755, 31.738246], [1.119544, 1.637755, 39.98465], [3.819202, 1.064429, 24.134489], [3.819202, 1.064429, 32.380893], [3.819202, 1.064429, 40.627297], [3.819202, 1.064429, 0.355692], [1.704798, 4.459571, 23.423105], [1.704798, 4.459571, 31.669509], [1.704798, 4.459571, 39.915913], [4.404456, 3.886245, 24.065751], [4.404456, 3.886245, 32.312155], [4.404456, 3.886245, 40.558559], [4.404456, 3.886245, 0.286954], [0.461019, 5.493671, 25.840398], [0.461019, 5.493671, 34.086802], [0.461019, 5.493671, 42.333206], [2.415199, 2.960465, 25.840398], [2.415199, 2.960465, 34.086802], [2.415199, 2.960465, 42.333206], [1.119544, 1.637755, 28.188953], [1.119544, 1.637755, 36.435357], [1.119544, 1.637755, 44.681761], [3.819202, 1.064429, 27.546307], [3.819202, 1.064429, 35.792711], [3.819202, 1.064429, 44.039115], [1.704798, 4.459571, 28.257691], [1.704798, 4.459571, 36.504095], [1.704798, 4.459571, 44.750499], [4.404456, 3.886245, 27.615045], [4.404456, 3.886245, 35.861449], [4.404456, 3.886245, 44.107853], [5.062981, 0.030329, 21.717196], [5.062981, 0.030329, 29.9636], [5.062981, 0.030329, 38.210004], [5.062981, 0.030329, 46.456408], [3.108801, 2.563535, 29.9636], [3.108801, 2.563535, 38.210004], [3.108801, 2.563535, 46.456408], [0.0, 0.0, 23.778797], [0.0, 0.0, 32.025201], [0.0, 0.0, 40.271605], [2.762, 2.762, 23.778797], [2.762, 2.762, 32.025201], [2.762, 2.762, 40.271605], [2.762, 2.762, 0.0], [0.0, 0.0, 27.901999], [0.0, 0.0, 36.148403], [0.0, 0.0, 44.394807], [2.762, 2.762, 27.901999], [2.762, 2.762, 36.148403], [2.762, 2.762, 44.394807], [2.797158, 5.321304, 25.840398], [2.797158, 5.321304, 34.086802], [2.797158, 5.321304, 42.333206], [5.507278, 2.631169, 25.840398], [5.507278, 2.631169, 34.086802], [5.507278, 2.631169, 42.333206], [2.726842, 0.202696, 21.717196], [2.726842, 0.202696, 29.9636], [2.726842, 0.202696, 38.210004], [2.726842, 0.202696, 46.456408], [0.016722, 2.892831, 29.9636], [0.016722, 2.892831, 38.210004], [0.016722, 2.892831, 46.456408]]}, "structure_after_relaxing_A": {"symbols": ["O", "O", "O", "O", "O", "O", "O", "O", "O", "O", "O", "O", "O", "O", "O", "O", "O", "O", "O", "O", "O", "O", "O", "O", "O", "O", "O", "O", "O", "O", "O", "O", "O", "Nb", "Nb", "Nb", "Nb", "Nb", "Nb", "Nb", "Nb", "Nb", "Nb", "Nb", "Ag", "Ag", "Ag", "Ag", "Ag", "Ag", "Ag", "Ag", "Ag", "Ag", "Ag", "O", "O", "O", "O", "O", "O", "O", "O", "O", "O", "O", "O", "O", "O", "O", "O", "O", "O", "O", "O", "O", "O", "O", "O", "O", "O", "O", "O", "O", "O", "O", "O", "O", "O", "O", "O", "O", "O", "O", "Sn", "Sn", "Sn", "Sn", "Sn", "Sn", "Sn", "Sn", "Sn", "Sn", "Sn", "Sn", "Sn", "Ca", "Ca", "Ca", "Pb", "Pb", "Pb", "Ca", "Ca", "Ca", "Ca", "Pb", "Pb", "Pb"], "cell": [[5.524, 0.0, 0.0], [0.0, 5.524, 0.0], [0.0, 0.0, 48.518008]], "positions": [[1.181698, 1.513543, 48.200518], [1.153519, 1.605676, 7.697595], [1.131776, 1.623185, 15.571721], [3.915519, 1.156324, 8.096729], [3.918048, 1.172498, 16.004833], [1.609223, 4.398092, 48.095974], [1.608481, 4.367676, 7.697595], [1.623391, 4.385757, 15.601587], [4.370481, 3.918324, 8.096729], [4.356666, 3.932211, 16.021799], [0.308137, 0.063907, 1.961463], [0.277247, 0.056653, 9.871453], [0.286857, 0.100949, 17.777782], [2.436257, 2.856221, 2.006588], [2.484753, 2.818653, 9.871453], [2.437644, 2.79872, 17.783103], [1.155704, 1.606456, 4.176433], [1.153519, 1.605676, 12.04531], [1.2016, 1.532783, 20.062381], [3.926977, 1.166728, 3.724777], [3.915519, 1.156324, 11.646176], [3.853391, 1.088553, 19.581305], [1.622964, 4.41186, 4.171568], [1.608481, 4.367676, 12.04531], [1.651249, 4.388822, 20.045386], [4.394804, 3.902406, 3.752986], [4.370481, 3.918324, 11.646176], [4.403954, 3.884651, 19.453696], [5.232716, 5.473989, 5.924034], [5.246753, 5.467347, 13.820034], [3.040637, 2.707027, 5.925418], [3.039247, 2.705347, 13.820034], [3.14849, 2.684782, 21.667925], [-0.011935, 0.00601, 0.035095], [0.0, 0.0, 7.897162], [0.017452, -0.133297, 15.807685], [2.762, 2.762, 7.897162], [2.725184, 2.62882, 15.791625], [-0.144526, -0.01982, 3.954457], [0.0, 0.0, 11.845743], [-0.042222, 0.123775, 19.77546], [2.608206, 2.80594, 3.951165], [2.762, 2.762, 11.845743], [2.800726, 2.909087, 19.747255], [2.718803, 5.511784, 1.953879], [2.760352, 5.47461, 9.871453], [2.744556, 5.46501, 17.756311], [-0.039274, 2.662236, 1.975674], [0.001648, 2.71261, 9.871453], [0.009834, 2.672954, 17.76948], [2.722072, 0.097045, 5.934315], [2.763648, 0.04939, 13.820034], [5.471428, 2.781156, 5.937034], [5.522352, 2.81139, 13.820034], [5.54299, 2.927027, 21.793278], [1.153297, 1.632704, 23.324117], [1.119544, 1.637755, 31.738246], [1.118636, 1.638411, 39.993572], [3.825168, 1.0834, 24.023446], [3.819202, 1.064429, 32.380893], [3.817544, 1.061687, 40.629172], [3.888447, 1.057792, 0.141785], [1.736682, 4.499643, 23.445736], [1.704798, 4.459571, 31.669509], [1.706833, 4.460705, 39.92037], [4.362661, 3.958279, 24.151094], [4.404456, 3.886245, 32.312155], [4.408497, 3.88111, 40.554076], [4.476608, 3.855555, 0.176796], [0.485862, 5.527693, 25.816129], [0.461019, 5.493671, 34.086802], [0.450747, 5.480553, 42.332964], [2.40604, 2.929881, 25.81522], [2.415199, 2.960465, 34.086802], [2.426505, 2.959485, 42.335382], [1.127444, 1.636919, 28.19211], [1.119544, 1.637755, 36.435357], [1.124371, 1.627837, 44.665883], [3.828359, 1.062694, 27.518777], [3.819202, 1.064429, 35.792711], [3.816817, 1.047467, 44.064253], [1.711163, 4.455346, 28.240266], [1.704798, 4.459571, 36.504095], [1.711847, 4.456744, 44.74429], [4.41778, 3.882491, 27.579329], [4.404456, 3.886245, 35.861449], [4.423531, 3.864453, 44.137445], [5.093281, -0.131837, 21.679554], [5.066698, 0.026161, 29.952702], [5.062981, 0.030329, 38.210004], [5.109556, -0.023666, 46.47889], [3.112459, 2.56674, 29.953849], [3.108801, 2.563535, 38.210004], [3.102503, 2.579319, 46.451215], [0.021223, 0.009665, 23.754566], [0.0, 0.0, 32.025201], [-0.001872, -0.001222, 40.270344], [2.765358, 2.792977, 23.742524], [2.762, 2.762, 32.025201], [2.764059, 2.761651, 40.270367], [2.759732, 2.782271, -0.003645], [0.010935, 0.003293, 27.881041], [0.0, 0.0, 36.148403], [0.005276, -0.006697, 44.396369], [2.768046, 2.758388, 27.880601], [2.762, 2.762, 36.148403], [2.76327, 2.757198, 44.395506], [2.828867, 5.315361, 25.777929], [2.797158, 5.321304, 34.086802], [2.78915, 5.326372, 42.336589], [5.509135, 2.643975, 25.810248], [5.507278, 2.631169, 34.086802], [5.512983, 2.632916, 42.334901], [2.719976, 0.286621, 21.786364], [2.727136, 0.201418, 29.950722], [2.726842, 0.202696, 38.210004], [2.736979, 0.203844, 46.459349], [0.021249, 2.893408, 29.952966], [0.016722, 2.892831, 38.210004], [0.011026, 2.901529, 46.461463]]}}, "run_times": ["r²SCAN relaxation of a strained layer in the DFT code, 4 runs (20 atoms): 22 to 55 s each on 16 vCPUs (AMD EPYC, Intel Xeon).", "r²SCAN bands and permittivity of a strained layer in the DFT code, 2 runs (20 atoms): 57 to 67 s each on 16 vCPUs (AMD EPYC).", "r²SCAN, HSE06, dielectric-dependent hybrid and spin–orbit levels of a strained layer in the DFT code, 2 runs (20 atoms): 160 to 206 s each on 16 vCPUs (AMD EPYC, Intel Xeon).", "r²SCAN relaxation of the superlattice (120 atoms): 283 s on 16 vCPUs (Intel Xeon)."]}